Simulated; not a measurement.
{"material": "AgMg(110) on AlF₃(11−20) (rhombohedral trifluoride structure)", "family": "metal films on ceramics with which they would react", "design": {"metal": "AgMg(110)", "substrate": "AlF3(11-20)"}, "interface": "AgMg(110) on AlF₃(11−20) (rhombohedral trifluoride structure)", "metal_structure": "caesium chloride", "model": "A clean film on a clean face, at 0 K. It is strained to a common cell with at least six of its atoms to a layer, and never to a smaller one or a multiple of that, even where the two lattices match, so it usually meets the face at many different sites. The work of adhesion is the work to part them, or twice the metal's surface energy if that is less. The contact angle follows from it by the Young–Dupré equation.", "method": "r²SCAN+rVV10 with PAW at 450 eV, in the DFT code. The learned potential PET-MAD searched for the face's reconstruction and the film's placing, and DFT relaxed the lowest that it found, with the ceramic's lower half held and the film's outer layers rigid. There is no dipole correction. Each material's crystal and surface energy, and an insulator's band edges, were calculated once beforehand, and aren't among this design's timed runs.", "check_against_measurements": {"summary": "This method failed its check. On 45 pairs that would react, changes in the work of adhesion were 1.3 J/m² from those of liquid drops, mostly read at second hand, where 0.45 was allowed and predicting none gives 0.94. Under half of the large changes had the right sign. The drops' works were divided by 0.78, for temperature. A real drop lies on the products of its reaction, while this film lies on the unreacted crystal. The angle was not scored, and the height and any barrier are unchecked.", "properties": {}}, "warnings": ["The film is perfectly ordered, and none of its elements is let gather at a face. Its contact angle is only formal."], "work_of_adhesion_J_per_m2": 0.61, "work_to_part_J_per_m2": 0.61, "work_to_part_before_sides_relax_J_per_m2": 1.29, "work_to_part_by_PET_MAD_J_per_m2": 0.57, "given_back_as_sides_relax_J_per_m2": {"film": 0.08, "ceramic": 0.61}, "contact_angle_degrees": 116, "metal_surface_energy_J_per_m2": 1.09, "ceramic_surface_energy_mean_of_both_faces_J_per_m2": 1.27, "first_layer_above_highest_ceramic_atom_angstrom": 1.6, "first_layer_to_nearest_ceramic_atom": {"Ag–F": {"least_angstrom": 2.68, "mean_angstrom": 3.08, "film_atoms": 9, "film_atoms_near_the_least": 4, "near_means_within_angstrom": 0.35}, "Ag–Al": {"least_angstrom": 2.9, "mean_angstrom": 3.56, "film_atoms": 9, "film_atoms_near_the_least": 3, "near_means_within_angstrom": 0.35}, "Mg–F": {"least_angstrom": 1.93, "mean_angstrom": 2.14, "film_atoms": 9, "film_atoms_near_the_least": 8, "near_means_within_angstrom": 0.35}, "Mg–Al": {"least_angstrom": 3.13, "mean_angstrom": 3.38, "film_atoms": 9, "film_atoms_near_the_least": 7, "near_means_within_angstrom": 0.35}}, "in_the_top_angstrom_of_a_cell_of_the_bare_face": "3 F", "area_angstrom2": 138.5, "film_principal_strains": [0.0341, -0.0263], "angle_as_laid_between_film_shortest_in_plane_bond_and_face_shortest_repeat_degrees": 15.2, "k_mesh": [3, 2, 1], "electron_barrier_with_HSE06_edges_eV": 2.3, "ceramic_HSE06_gap_on_its_mesh_eV": 10.71, "barrier_range_over_the_middle_atoms_eV": 1.7, "barrier_definition": "The bulk's HSE06 conduction edge, lined up on the electrostatic potential at the slab's middle atoms, less the slab's r²SCAN+rVV10 Fermi level. The range is the span of those atoms' line-ups. That span is between single sites of a thin, relaxed slab, and isn't the mean's error. In 173 test designs the innermost atoms alone moved the mean by at most about 0.25 eV.", "bulk_HSE06_and_r2SCAN_edges_seconds_on_16_CPUs": 45, "crystals": ["AlF₃ is indexed in R-3c, with a = 4.802 Å, c = 12.491 Å, as DFT relaxed it. It started from the Crystallography Open Database's entry 1000467, which PET-MAD relaxed first.", "AgMg is indexed in Pm-3m, with a = 3.288 Å, as DFT relaxed it. It started from the Crystallography Open Database's entry 1509456, which PET-MAD relaxed first."], "structure_relaxed_by_PET_MAD": {"cell_angstrom": [[0.568, 9.988, 0.0], [-13.867, 0.0, 0.0], [0.0, 0.0, 29.664]], "elements": ["F", "F", "F", "F", "F", "F", "F", "F", "F", "F", "F", "F", "Al", "Al", "Al", "Al", "Al", "Al", "Al", "Al", "F", "F", "F", "F", "F", "F", "F", "F", "F", "F", "F", "F", "F", "F", "F", "F", "F", "F", "F", "F", "F", "F", "F", "F", "Al", "Al", "Al", "Al", "Al", "Al", "Al", "Al", "F", "F", "F", "F", "F", "F", "F", "F", "F", "F", "F", "F", "F", "F", "F", "F", "F", "F", "F", "F", "F", "F", "F", "F", "Al", "Al", "Al", "Al", "Al", "Al", "Al", "Al", "F", "F", "F", "F", "F", "F", "F", "F", "F", "F", "F", "F", "F", "F", "F", "F", "F", "F", "F", "F", "F", "F", "F", "F", "Al", "Al", "Al", "Al", "Al", "Al", "Al", "Al", "F", "F", "F", "F", "F", "F", "F", "F", "F", "F", "F", "F", "Mg", "Mg", "Mg", "Mg", "Mg", "Mg", "Mg", "Mg", "Mg", "Ag", "Ag", "Ag", "Ag", "Ag", "Ag", "Ag", "Ag", "Ag", "Mg", "Mg", "Mg", "Mg", "Mg", "Mg", "Mg", "Mg", "Mg", "Ag", "Ag", "Ag", "Ag", "Ag", "Ag", "Ag", "Ag", "Ag", "Mg", "Mg", "Mg", "Mg", "Mg", "Mg", "Mg", "Mg", "Mg", "Ag", "Ag", "Ag", "Ag", "Ag", "Ag", "Ag", "Ag", "Ag", "Mg", "Mg", "Mg", "Mg", "Mg", "Mg", "Mg", "Mg", "Mg", "Ag", "Ag", "Ag", "Ag", "Ag", "Ag", "Ag", "Ag", "Ag"], "positions_angstrom": [[-3.936, 0.872, 5.5], [-10.87, 0.872, 5.5], [-3.652, 5.867, 5.5], [-10.586, 5.867, 5.5], [-6.182, 4.122, 5.5], [-13.116, 4.122, 5.5], [-5.899, 9.116, 5.5], [-12.832, 9.116, 5.5], [-1.734, 0.0, 6.392], [-8.668, 0.0, 6.392], [-1.45, 4.994, 6.392], [-8.384, 4.994, 6.392], [-13.287, 9.931, 6.85], [-6.354, 9.931, 6.85], [-13.571, 4.937, 6.85], [-6.637, 4.937, 6.85], [-3.481, 0.057, 6.85], [-10.415, 0.057, 6.85], [-3.197, 5.051, 6.85], [-10.131, 5.051, 6.85], [-4.633, 9.988, 7.476], [-11.567, 9.988, 7.476], [-4.917, 4.994, 7.476], [-11.851, 4.994, 7.476], [-0.208, 1.531, 7.646], [-7.142, 1.531, 7.646], [0.076, 6.525, 7.646], [-6.858, 6.525, 7.646], [-2.976, 3.464, 7.646], [-9.909, 3.464, 7.646], [-2.692, 8.458, 7.646], [-9.626, 8.458, 7.646], [-0.15, 3.963, 8.249], [-7.084, 3.963, 8.249], [0.134, 8.958, 8.249], [-6.8, 8.958, 8.249], [-3.035, 1.031, 8.248], [-9.968, 1.031, 8.248], [-2.751, 6.025, 8.248], [-9.685, 6.025, 8.248], [-5.059, 2.497, 8.707], [-11.992, 2.497, 8.707], [-4.775, 7.491, 8.707], [-11.709, 7.491, 8.707], [-3.332, 2.525, 9.167], [-10.266, 2.525, 9.167], [-3.048, 7.519, 9.167], [-9.982, 7.519, 9.167], [-13.719, 2.47, 9.167], [-6.786, 2.47, 9.167], [-13.436, 7.464, 9.167], [-6.502, 7.464, 9.167], [-1.592, 2.497, 9.636], [-8.526, 2.497, 9.636], [-1.308, 7.491, 9.636], [-8.242, 7.491, 9.636], [-6.526, 0.996, 10.129], [-13.46, 0.996, 10.129], [-6.243, 5.99, 10.129], [-13.176, 5.99, 10.129], [-3.591, 3.998, 10.129], [-10.524, 3.998, 10.129], [-3.307, 8.993, 10.129], [-10.241, 8.993, 10.129], [-3.716, 1.502, 10.674], [-10.66, 1.543, 10.645], [-3.447, 6.542, 10.657], [-10.345, 6.529, 10.686], [-6.421, 3.465, 10.692], [-13.32, 3.45, 10.658], [-6.107, 8.435, 10.65], [-13.055, 8.49, 10.671], [-1.169, 9.993, 11.206], [-8.103, 9.973, 11.007], [-1.444, 5.003, 11.123], [-8.375, 4.997, 11.182], [-13.286, 10.028, 11.607], [-6.378, 9.97, 11.492], [-13.583, 4.938, 11.574], [-6.619, 5.021, 11.562], [-3.486, -0.04, 11.601], [-10.397, 0.01, 11.502], [-3.174, 5.054, 11.566], [-10.139, 4.976, 11.544], [-5.245, -0.018, 12.062], [-12.096, 0.017, 12.067], [-4.906, 5.006, 12.066], [-11.849, 5.003, 12.065], [-0.212, 1.542, 12.602], [-7.315, 1.488, 12.509], [0.07, 6.479, 12.492], [-6.844, 6.53, 12.594], [-2.935, 3.523, 12.494], [-9.935, 3.469, 12.548], [-2.686, 8.447, 12.602], [-9.483, 8.504, 12.558], [-0.106, 4.026, 13.133], [-6.992, 4.151, 13.152], [0.229, 9.032, 13.125], [-6.825, 9.096, 12.996], [-3.153, 0.94, 13.129], [-9.926, 0.916, 12.976], [-2.785, 5.962, 13.128], [-9.733, 5.85, 13.111], [-5.146, 2.381, 13.337], [-11.989, 2.609, 13.678], [-4.76, 7.389, 13.676], [-11.607, 7.7, 13.477], [-3.392, 2.528, 13.827], [-10.272, 2.35, 13.894], [-2.969, 7.476, 14.168], [-9.896, 7.398, 13.85], [-13.785, 2.506, 14.186], [-6.863, 2.549, 13.798], [-13.373, 7.453, 13.854], [-6.475, 7.671, 13.919], [-1.737, 2.496, 14.459], [-8.592, 2.68, 14.378], [-1.164, 7.464, 14.467], [-8.18, 7.455, 14.43], [-3.978, 3.519, 15.115], [-10.541, 1.446, 15.337], [-3.128, 9.034, 15.023], [-10.266, 7.09, 15.507], [-6.524, 2.174, 15.43], [-13.588, 0.92, 14.987], [-6.147, 8.55, 15.37], [-12.837, 6.329, 15.062], [-0.778, 14.94, 17.03], [0.511, 10.55, 16.901], [-11.497, 15.978, 16.909], [-3.888, 13.9, 17.028], [-2.608, 9.302, 16.917], [-6.992, 12.609, 17.178], [-5.781, 8.217, 17.238], [-10.246, 11.624, 17.239], [-8.433, 17.116, 17.193], [-2.938, 16.546, 17.105], [-1.785, 12.057, 17.458], [0.28, 17.826, 17.443], [-6.225, 15.414, 17.342], [-4.614, 11.063, 17.586], [-9.212, 14.33, 17.409], [-8.095, 9.86, 17.58], [1.358, 13.328, 17.119], [-11.27, 8.848, 17.547], [-1.443, 17.103, 19.51], [-0.1, 12.757, 19.526], [1.131, 8.248, 19.685], [-4.537, 16.052, 19.496], [-3.225, 11.619, 19.71], [-7.709, 14.913, 19.61], [-6.391, 10.472, 19.602], [-10.904, 13.771, 19.516], [-9.625, 9.343, 19.663], [-2.355, 14.363, 19.398], [-1.052, 9.934, 19.385], [0.824, 15.513, 19.343], [-5.442, 13.286, 19.408], [-4.14, 8.812, 19.383], [-8.623, 12.137, 19.474], [-6.809, 17.666, 19.48], [-11.863, 11.038, 19.407], [-10.011, 16.516, 19.403], [-0.782, 14.919, 21.839], [0.507, 10.48, 21.839], [-11.504, 16.029, 21.839], [-3.926, 13.809, 21.839], [-2.638, 9.37, 21.839], [-7.071, 12.699, 21.839], [-5.782, 8.26, 21.839], [-10.216, 11.589, 21.839], [-8.36, 17.138, 21.839], [-2.998, 16.584, 21.839], [-1.71, 12.144, 21.839], [0.146, 17.693, 21.839], [-6.143, 15.474, 21.839], [-4.854, 11.034, 21.839], [-9.288, 14.364, 21.839], [-7.999, 9.925, 21.839], [1.435, 13.254, 21.839], [-11.144, 8.815, 21.839], [-1.426, 17.138, 24.164], [-0.137, 12.699, 24.164], [1.151, 8.26, 24.164], [-4.571, 16.029, 24.164], [-3.282, 11.589, 24.164], [-7.715, 14.919, 24.164], [-6.427, 10.48, 24.164], [-10.86, 13.809, 24.164], [-9.572, 9.37, 24.164], [-2.354, 14.364, 24.164], [-1.065, 9.925, 24.164], [0.791, 15.474, 24.164], [-5.499, 13.254, 24.164], [-4.21, 8.815, 24.164], [-8.644, 12.144, 24.164], [-6.787, 17.693, 24.164], [-11.788, 11.034, 24.164], [-9.932, 16.584, 24.164]]}, "structure_relaxed_by_DFT": {"cell_angstrom": [[0.568, 9.988, 0.0], [-13.867, 0.0, 0.0], [0.0, 0.0, 29.664]], "elements": ["F", "F", "F", "F", "F", "F", "F", "F", "F", "F", "F", "F", "Al", "Al", "Al", "Al", "Al", "Al", "Al", "Al", "F", "F", "F", "F", "F", "F", "F", "F", "F", "F", "F", "F", "F", "F", "F", "F", "F", "F", "F", "F", "F", "F", "F", "F", "Al", "Al", "Al", "Al", "Al", "Al", "Al", "Al", "F", "F", "F", "F", "F", "F", "F", "F", "F", "F", "F", "F", "F", "F", "F", "F", "F", "F", "F", "F", "F", "F", "F", "F", "Al", "Al", "Al", "Al", "Al", "Al", "Al", "Al", "F", "F", "F", "F", "F", "F", "F", "F", "F", "F", "F", "F", "F", "F", "F", "F", "F", "F", "F", "F", "F", "F", "F", "F", "Al", "Al", "Al", "Al", "Al", "Al", "Al", "Al", "F", "F", "F", "F", "F", "F", "F", "F", "F", "F", "F", "F", "Mg", "Mg", "Mg", "Mg", "Mg", "Mg", "Mg", "Mg", "Mg", "Ag", "Ag", "Ag", "Ag", "Ag", "Ag", "Ag", "Ag", "Ag", "Mg", "Mg", "Mg", "Mg", "Mg", "Mg", "Mg", "Mg", "Mg", "Ag", "Ag", "Ag", "Ag", "Ag", "Ag", "Ag", "Ag", "Ag", "Mg", "Mg", "Mg", "Mg", "Mg", "Mg", "Mg", "Mg", "Mg", "Ag", "Ag", "Ag", "Ag", "Ag", "Ag", "Ag", "Ag", "Ag", "Mg", "Mg", "Mg", "Mg", "Mg", "Mg", "Mg", "Mg", "Mg", "Ag", "Ag", "Ag", "Ag", "Ag", "Ag", "Ag", "Ag", "Ag"], "positions_angstrom": [[-3.936, 0.872, 5.5], [-10.87, 0.872, 5.5], [-3.652, 5.867, 5.5], [-10.586, 5.867, 5.5], [-6.182, 4.122, 5.5], [-13.116, 4.122, 5.5], [-5.899, 9.116, 5.5], [-12.832, 9.116, 5.5], [-1.734, 0.0, 6.392], [-8.668, 0.0, 6.392], [-1.45, 4.994, 6.392], [-8.384, 4.994, 6.392], [-13.287, 9.931, 6.85], [-6.354, 9.931, 6.85], [-13.571, 4.937, 6.85], [-6.637, 4.937, 6.85], [-3.481, 0.057, 6.85], [-10.415, 0.057, 6.85], [-3.197, 5.051, 6.85], [-10.131, 5.051, 6.85], [-4.633, 9.988, 7.476], [-11.567, 9.988, 7.476], [-4.917, 4.994, 7.476], [-11.851, 4.994, 7.476], [-0.208, 1.531, 7.646], [-7.142, 1.531, 7.646], [0.076, 6.525, 7.646], [-6.858, 6.525, 7.646], [-2.976, 3.464, 7.646], [-9.909, 3.464, 7.646], [-2.692, 8.458, 7.646], [-9.626, 8.458, 7.646], [-0.15, 3.963, 8.249], [-7.084, 3.963, 8.249], [0.134, 8.958, 8.249], [-6.8, 8.958, 8.249], [-3.035, 1.031, 8.248], [-9.968, 1.031, 8.248], [-2.751, 6.025, 8.248], [-9.685, 6.025, 8.248], [-5.059, 2.497, 8.707], [-11.992, 2.497, 8.707], [-4.775, 7.491, 8.707], [-11.709, 7.491, 8.707], [-3.332, 2.525, 9.167], [-10.266, 2.525, 9.167], [-3.048, 7.519, 9.167], [-9.982, 7.519, 9.167], [-13.719, 2.47, 9.167], [-6.786, 2.47, 9.167], [-13.436, 7.464, 9.167], [-6.502, 7.464, 9.167], [-1.592, 2.497, 9.636], [-8.526, 2.497, 9.636], [-1.308, 7.491, 9.636], [-8.242, 7.491, 9.636], [-6.526, 0.996, 10.129], [-13.46, 0.996, 10.129], [-6.243, 5.99, 10.129], [-13.176, 5.99, 10.129], [-3.591, 3.998, 10.129], [-10.524, 3.998, 10.129], [-3.307, 8.993, 10.129], [-10.241, 8.993, 10.129], [-3.712, 1.482, 10.634], [-10.67, 1.525, 10.588], [-3.454, 6.517, 10.619], [-10.362, 6.509, 10.625], [-6.427, 3.492, 10.646], [-13.344, 3.5, 10.627], [-6.074, 8.443, 10.585], [-13.052, 8.511, 10.627], [-1.17, 9.988, 11.156], [-8.096, 9.955, 10.987], [-1.448, 5.043, 11.132], [-8.381, 5.005, 11.133], [-13.302, 10.026, 11.638], [-6.372, 9.912, 11.524], [-13.585, 4.99, 11.622], [-6.641, 5.035, 11.598], [-3.472, -0.056, 11.615], [-10.397, 0.024, 11.515], [-3.182, 5.047, 11.585], [-10.132, 4.99, 11.564], [-5.226, -0.031, 12.032], [-12.109, 0.036, 12.038], [-4.922, 4.996, 12.039], [-11.838, 4.995, 12.042], [-0.222, 1.564, 12.554], [-7.283, 1.386, 12.538], [0.16, 6.55, 12.497], [-6.903, 6.444, 12.701], [-2.955, 3.491, 12.449], [-9.89, 3.55, 12.614], [-2.688, 8.422, 12.553], [-9.54, 8.545, 12.531], [-0.125, 4.039, 13.098], [-7.018, 4.034, 13.064], [0.181, 9.015, 13.083], [-6.788, 8.904, 12.908], [-3.118, 0.941, 13.077], [-9.928, 1.033, 12.874], [-2.834, 5.944, 13.098], [-9.727, 5.99, 13.009], [-5.131, 2.309, 13.323], [-11.988, 2.638, 13.58], [-4.769, 7.411, 13.636], [-11.614, 7.854, 13.608], [-3.38, 2.512, 13.824], [-10.293, 2.389, 13.951], [-3.02, 7.456, 14.159], [-9.932, 7.468, 13.878], [-13.75, 2.537, 14.174], [-6.844, 2.488, 13.795], [-13.379, 7.494, 14.012], [-6.477, 7.577, 14.125], [-1.718, 2.503, 14.398], [-8.556, 2.526, 14.361], [-1.225, 7.348, 14.385], [-8.291, 7.728, 14.466], [-3.952, 3.68, 14.939], [-10.611, 1.228, 15.189], [-3.075, 9.056, 14.926], [-10.26, 6.752, 15.42], [-6.45, 2.294, 15.431], [-13.544, 0.922, 14.861], [-6.091, 8.883, 15.236], [-12.793, 6.037, 14.786], [-0.715, 14.962, 16.909], [0.59, 10.482, 16.739], [-11.41, 15.9, 16.599], [-3.773, 13.904, 16.872], [-2.495, 9.287, 16.798], [-6.946, 12.692, 17.108], [-5.68, 8.332, 17.056], [-10.201, 11.565, 17.085], [-8.311, 17.039, 17.011], [-2.937, 16.571, 16.896], [-1.678, 12.075, 17.262], [0.47, 17.806, 17.134], [-5.973, 15.638, 16.907], [-4.477, 11.092, 17.382], [-9.269, 14.196, 17.165], [-8.062, 9.832, 17.378], [1.412, 13.28, 16.877], [-11.167, 8.783, 17.295], [-1.331, 17.118, 19.261], [-0.012, 12.763, 19.324], [1.218, 8.22, 19.465], [-4.464, 16.061, 19.298], [-3.126, 11.615, 19.508], [-7.59, 14.928, 19.285], [-6.301, 10.498, 19.383], [-10.853, 13.734, 19.326], [-9.573, 9.303, 19.449], [-2.272, 14.378, 19.247], [-0.942, 9.922, 19.204], [0.933, 15.517, 19.14], [-5.32, 13.338, 19.232], [-4.058, 8.82, 19.252], [-8.565, 12.113, 19.331], [-6.712, 17.696, 19.321], [-11.81, 10.988, 19.249], [-9.943, 16.444, 19.191], [-0.696, 14.905, 21.614], [0.593, 10.466, 21.614], [-11.418, 16.015, 21.614], [-3.84, 13.795, 21.614], [-2.552, 9.356, 21.614], [-6.985, 12.686, 21.614], [-5.696, 8.246, 21.614], [-10.13, 11.576, 21.614], [-8.274, 17.125, 21.614], [-2.912, 16.57, 21.614], [-1.624, 12.131, 21.614], [0.233, 17.68, 21.614], [-6.057, 15.46, 21.614], [-4.768, 11.021, 21.614], [-9.202, 14.35, 21.614], [-7.913, 9.911, 21.614], [1.521, 13.24, 21.614], [-11.058, 8.801, 21.614], [-1.34, 17.125, 23.938], [-0.051, 12.686, 23.938], [1.237, 8.246, 23.938], [-4.484, 16.015, 23.938], [-3.196, 11.576, 23.938], [-7.629, 14.905, 23.938], [-6.341, 10.466, 23.938], [-10.774, 13.795, 23.938], [-9.485, 9.356, 23.938], [-2.268, 14.35, 23.938], [-0.979, 9.911, 23.938], [0.877, 15.46, 23.938], [-5.413, 13.24, 23.938], [-4.124, 8.801, 23.938], [-8.557, 12.131, 23.938], [-6.701, 17.68, 23.938], [-11.702, 11.021, 23.938], [-9.846, 16.57, 23.938]]}, "notes_on_the_results": {"warnings": ["By PET-MAD's energies of known phases, these two would react, by 0.18 eV an atom. This is their contact before any new phase has grown."]}, "run_times": ["search of a film's placings with PET-MAD (200 atoms): 289 s on 16 vCPUs (AMD EPYC).", "r²SCAN+rVV10 relaxation of a slab, 6 runs (72 to 200 atoms): 108 to 1,659 s each on 16 vCPUs (AMD EPYC, Intel Xeon).", "r²SCAN+rVV10 levels of a slab (200 atoms): 123 s on 16 vCPUs (Intel Xeon)."]}